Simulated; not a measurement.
{"fragment": "CH2CHO", "formula": "C2H3O", "face": "Cu(111)", "about": "Part of a network of reactions for the thermal atomic layer deposition of Cu on itself. The slab was cut from the crystal at rev-vdW-DF2's lattice (a = 3.608 Å), and is 6.2 Å thick, with its lowest 50% of atoms held. In rev-vdW-DF2's tests of this slab with Cl, CO and an adatom, a finer k-mesh than the energies' moved an energy of adsorption by up to 0.02 eV (1.4%), a wider cell (where the site was the same) by 0.03 eV (2.2%), and more held layers by 0.04 eV (3.0%), where the percentages are of those energies' mean size.", "method": "Plane-wave PAW DFT. rev-vdW-DF2 made the structures and vibrations, from starts that learned potentials proposed, and r²SCAN+rVV10, optB88-vdW and RPBE are single points on those structures. optB88-vdW is close kin to rev-vdW-DF2, so their agreement shows little, and RPBE has no dispersion, so it binds large fragments too weakly. A star marks what is adsorbed. Each fragment is alone in its cell on a clean face, where a film that grows is crowded and rough. Energies are electronic, with no zero-point energy unless they say so. The slab is Cu64, with its lowest 32 atoms held, in a cell of 0.90 nm² by 25 Å, with a dipole correction. Its k-mesh is 2×2 shifted for structures and 4×4 shifted for energies, which are extrapolated from a Gaussian smearing of 0.2 eV. Each energy had a search for lower electronic states. rev-vdW-DF2's also tested for a magnet, and the other methods have spin only where it found one. Free molecules and solids were relaxed in rev-vdW-DF2 too, in cells and meshes of their own, and each method has one cutoff for them and the slab. Atoms count as bonded within 1.22 times the sum of their covalent radii plus 0.1 Å, and hollows of different stacking aren't told apart. Wavenumbers are with the slab held still, so by the reduced mass the stretch of a bond to one of its atoms is too low, by up to about half where that atom is much the lighter.", "search": "The learned potential PET-MAD relaxed 112 starts, which were made by docking it at random sites. It then tried 64 changes to the lowest. Another learned potential relaxed 144 more starts. DFT relaxed 5 of the proposed structures.", "known_errors": ["Against 9 binding energies of H, O and small molecules on Ru, Rh and Ir, derived from measurements, the mean absolute error was 0.33 eV (29% of the mean size) in rev-vdW-DF2, 0.49 (43%) in r²SCAN+rVV10, 0.33 (29%) in optB88-vdW and 0.29 (25%) in RPBE. In rev-vdW-DF2, all of them were too strong. RPBE's error is mostly that of NH₃ and two alkanes, which it binds too weakly or not at all. In rev-vdW-DF2, 7 differences between them of over 0.2 eV (0.61 on average) were 25% off, and 100% had the right sign. So rev-vdW-DF2 missed our pass mark (0.2 eV and 25%, with differences under 50% off and 85% right in sign). Trends between faces are barely tested. No measured case had a halogen, a precursor or a large ligand, or was on Mo or a compound.", "A random 75 early fragments were searched again, about three times as hard and from another seed. In rev-vdW-DF2 that found a state over 0.1 eV lower (3% of a mean formation energy) in 6 of them, by at most 0.8 eV. The larger ones among them had had about 50 to 65 starts on PET-MAD, where later ones have 112."], "formation_energy_eV": {"reaction": "2 CH4(g) + H2O(g) → CH2CHO* + 3.5 H2(g)", "rev-vdW-DF2": 2.56, "r²SCAN+rVV10": 2.52, "optB88-vdW": 2.47, "RPBE": 3.65, "range": "1.18 eV, 42% of their mean size (0.09 eV without RPBE)", "signs": "agree"}, "in_rev-vdW-DF2": {"bonded": "C to 1 Cu (×2); O to 2 Cu", "bonds_to_the_slab_Å": {"C1–Cu(s)": [2.21], "C4–Cu(s)": [2.29], "O6–Cu(s)": [2.1, 2.14]}, "own_bonds_Å": {"C1–H2": 1.1, "C1–H3": 1.09, "C1–C4": 1.39, "C4–H5": 1.1, "C4–O6": 1.32}, "bader_charge_e": -0.52, "bader_charges_e": {"C1": -0.16, "H2": 0.04, "H3": 0.05, "C4": 0.61, "H5": 0.05, "O6": -1.11}, "work_function_eV": {"clean": 5.02, "with_it": 4.6}, "d_band_centre_of_the_bonded_atoms_when_clean_eV": -2.44, "largest_move_of_a_slab_atom_Å": 0.16, "wavenumbers_cm-1": "81 107 139 221 231 353 516 737 826 893 957 1166 1248 1365 1458 2943 2981 3109", "poses_and_their_eV_above_it_on_the_structures_mesh": [["C to 1 Cu (×2); O to 2 Cu", 0.0], ["C to 1 Cu (×2); O to 2 Cu", 0.03], ["O to 3 Cu", 0.24]], "structure_Å": "C1 0.00 0.00 2.17; H2 -1.05 0.32 2.17; H3 0.22 -0.95 2.66; C4 0.99 0.97 2.14; H5 2.00 0.73 2.53; O6 0.82 2.20 1.70; Cu(s) 0.74 -0.02 0.09; Cu(s) -0.54 2.37 0.06; Cu(s) 2.07 2.38 0.03"}, "run_times": ["a search for a fragment's poses with the learned potential PET-MAD (70 atoms): 406 s on 16 vCPUs (AMD EPYC).", "relaxations with a learned potential, and not DFT (70 atoms): 17 s on one shared H100.", "rev-vdW-DF2 relaxation of a slab, 6 runs (64 to 70 atoms): 33 to 519 s each on 16 vCPUs (AMD EPYC, Intel Xeon).", "rev-vdW-DF2 single point on a slab, with a search for lower electronic states, 3 runs (64 to 70 atoms): 22 to 727 s each on 16 vCPUs (AMD EPYC, Intel Xeon).", "r²SCAN+rVV10 single point on a slab, with a search for lower electronic states, 2 runs (64 to 70 atoms): 210 to 788 s each on 16 vCPUs (AMD EPYC, Intel Xeon).", "optB88-vdW single point on a slab, with a search for lower electronic states, 2 runs (64 to 70 atoms): 73 to 103 s each on 16 vCPUs (Intel Xeon).", "RPBE single point on a slab, with a search for lower electronic states, 2 runs (64 to 70 atoms): 50 to 53 s each on 16 vCPUs (AMD EPYC).", "rev-vdW-DF2 force constants of an adsorbate by finite differences in the DFT code (70 atoms): 2,750 s on 16 vCPUs (Intel Xeon)."]}